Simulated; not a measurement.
{"formula": "LaAl", "space_group": "Cmcm", "property": "surface energy and work function", "of": {"face": "(1 0 0)", "termination": "La, with 2 Al at 1.67 Å beneath it as cut"}, "method": {"name": "r²SCAN on a slab", "program": "dft", "known_error": "In our r²SCAN tests, work functions were 0.2 eV too low on average and up to 0.7 (37 faces of 16 crystals), and five elements' mean surface energies within 21% of measurement; compounds' are untested."}, "notes": ["The surface stress is rough: in our test on one face of a metal, it went from 0.8 to 1.9 N/m with the mesh and the thickness.", "The cut breaks 26.8 La–Al (3.25 to 3.61 Å) and 8.9 La–La (3.47 Å) bonds per nm², for the two new faces together.", "The slab is bare and stoichiometric. A learned potential (PET-OMat) chose its cut and starting positions, from which r²SCAN relaxed it. A reconstruction may have been missed, and no other thickness was tried."], "caution": "Some of these results are doubtful; see the notes after them.", "structure": {"cell": {"a": 9.473, "b": 7.793, "c": 5.756}, "sites": [["La", "8g", 0.1769, 0.3374, 0.25], ["Al", "4a", 0, 0, 0], ["Al", "4c", 0, 0.6989, 0.25]], "relaxed_in": "r²SCAN", "starting_structure": "a calculated one from the Materials Project", "slab": {"atoms": 24, "thickness_A": 14.2, "surface_cell": {"a": 5.76, "b": 7.79, "gamma": 90.0}}}, "values": {"surface_energy_J_per_m2": 1.06, "work_function_eV": 2.28, "tensile_surface_stress_averaged_over_directions_N_per_m": 1.6, "outer_atoms_move_out_from_slab_middle_A": {"La": -0.09}}, "ground_state": {"method": "r²SCAN", "program": "dft", "energy_above_hull_meV_per_atom": 0, "magnetic_order": "none"}, "notes_on_the_results": {"notes": ["Those differ slightly, which adds to the error of any difference between the runs, and can by itself fail a check."]}, "run_times": {"this_property": ["The learned potential PET-OMat, first guess at the structure, which DFT may not use (8 atoms): 9 s on 4 vCPUs (Intel Xeon).", "The learned potential PET-OMat, screening and relaxations of candidate slabs, 3 runs (at most 112 atoms): from 37 s (1 face) to 2.8 min (13 faces) on 16 vCPUs (AMD EPYC), summing to 4.5 min.", "r²SCAN relaxation in a fixed cell (24 atoms, 35 k-points, cell with vacuum, 6 steps): 51 s on 4 vCPUs (AMD EPYC 9R45).", "r²SCAN relaxation in a fixed cell, 4 runs (cell with vacuum): from 29 s (24 atoms, 36 k-points, 5 steps) to 2.7 min (48 atoms, 25 k-points, 6 steps) on 16 vCPUs, summing to 5.1 min.", "r²SCAN single point (24 atoms, 70 k-points, cell with vacuum): 2.4 min on 4 vCPUs (Intel Xeon).", "r²SCAN single point, 2 runs: 45 s (8 atoms, 980 k-points) and 4.4 min (48 atoms, 42 k-points, cell with vacuum) on 4 vCPUs (Intel Xeon).", "r²SCAN single point, 7 runs: from 9 s (8 atoms, 972 k-points) to 1.8 min (24 atoms, 90 k-points, cell with vacuum) on 16 vCPUs, summing to 5.3 min.", "Together these used 4.5 vCPU-hours.", "These runs were for 5 cuts of its faces together."]}}